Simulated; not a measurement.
{"formula": "BiMoO4F", "space_group": "C2/m", "property": "dielectric response", "method": {"name": "r²SCAN perturbation theory, at 0 K", "program": "dft", "known_error": "In our tests of r²SCAN on salts of Pb or Bi, without spin–orbit coupling, the static permittivity was typically 17% from the measured one and up to 68% (12 crystals), and no electronic permittivity under 10 was compared with a measurement."}, "notes": ["The indices and the reflectance, at normal incidence, hold well below the gap and above the vibrations, and the polarisability is by Clausius and Mossotti's relation. A single permittivity is a mean over directions, and the single index and the reflectance follow from the mean electronic permittivity. The principal indices are listed lowest first, and the birefringence is their spread.", "Tensors have x along a and y in the plane of a and b, and a Born tensor is that of the atom at its site's listed position, with a row for each direction of the field. An element's sites are numbered in the structure's order.", "The listed frequencies are harmonic, at Γ and transverse, with each degenerate set given once. Stability away from Γ wasn't calculated.", "The remaining notes are on the crystal's structure and ground state.", "With spin–orbit coupling a gap in r²SCAN is usually too narrow, so it needn't be nearer the real one than the gap without."], "structure": {"cell": {"a": 9.781, "b": 7.446, "c": 7.134, "beta": 107.71}, "sites": [["Bi", "4i", 0.2009, 0, 0.1305], ["Mo", "4i", 0.3493, 0, 0.7112], ["O", "4i", 0.2487, 0, 0.4589], ["O", "4i", 0.4684, 0, 0.2613], ["O", "8j", 0.1935, 0.3111, 0.1646], ["F", "4i", 0.011, 0, 0.8264]], "relaxed_in": "r²SCAN", "starting_structure": "a calculated one from the Alexandria database"}, "values": {"static_permittivity": 18.6, "electronic_permittivity": 3.7, "ionic_permittivity": 14.9, "refractive_index": 1.92, "principal_refractive_indices": [1.879, 1.929, 1.965], "birefringence": 0.086, "reflectance_below_the_gap": 0.1, "electronic_polarisability_Å3_per_formula_unit": 14.0, "static_permittivity_tensor": [[18.3, 0, 7.3], [0, 21.5, 0], [7.3, 0, 16.1]], "electronic_permittivity_tensor": [[3.54, 0, 0.05], [0, 3.86, 0], [0.05, 0, 3.71]], "born_charges_e": [{"site": "Bi", "mean": 5.4, "tensor": [[5.19, 0, 0.78], [0, 5.76, 0], [0.56, 0, 5.23]]}, {"site": "Mo", "mean": 4.33, "tensor": [[4.2, 0, -0.33], [0, 4.2, 0], [0.18, 0, 4.58]]}, {"site": "O1", "mean": -2.03, "tensor": [[-0.66, 0, -0.43], [0, -0.61, 0], [-0.51, 0, -4.83]]}, {"site": "O2", "mean": -1.71, "tensor": [[-4.02, 0, -0.78], [0, -0.37, 0], [-0.6, 0, -0.74]]}, {"site": "O3", "mean": -2.22, "tensor": [[-1.09, 1.06, 0.66], [0.99, -4.19, -1.2], [0.68, -0.92, -1.39]]}, {"site": "F", "mean": -1.54, "tensor": [[-2.54, 0, -0.56], [0, -0.61, 0], [-0.98, 0, -1.46]]}], "infrared_active_frequencies_cm-1": [44, 86, 110, 116, 147, 161, 173, 242, 263, 290, 314, 318, 331, 384, 744, 821, 870, 951], "permittivity_that_each_adds": [0.03, 4.79, 4.51, 2.39, 0.72, 0.05, 0.12, 0.48, 0.02, 0.2, 0.0, 0.04, 0.19, 0.23, 0.56, 0.31, 0.27, 0.02], "other_optical_frequencies_cm-1": [40, 48, 57, 57, 98, 109, 115, 136, 150, 164, 278, 297, 314, 318, 337, 354, 374, 754, 811, 853, 954], "highest_polar_longitudinal_frequency_cm-1": 980}, "ground_state": {"method": "r²SCAN", "program": "dft", "energy_above_hull_meV_per_atom": 14, "magnetic_order": "none"}, "notes_on_the_results": {"notes": ["Of the 14.9 that the ions add to the mean permittivity, 4.79 comes from the vibration at 86 cm⁻¹ (kinetic energy 43% Bi, 33% Mo and 20% O), 4.51 from that at 110 cm⁻¹ (36% O, 31% Bi and 30% Mo) and 2.39 from that at 116 cm⁻¹ (42% O, 33% Bi and 22% Mo). The polar vibrations' mean frequency, weighted by what each adds and taken over inverse squares, is 109 cm⁻¹.", "The lowest optical vibration's kinetic energy is 42% F, 36% O and 21% Bi, and the highest one's 99% O.", "The structure's symmetry forbids piezoelectricity.", "The remaining notes are on the crystal's structure and ground state.", "The crystal lies 14 meV per atom above another structure of this formula, one built by analogy with a form of YMoO₄F, in space group P2_1/c.", "Without spin–orbit coupling, a wide gap in r²SCAN of an oxide of Bi is typically within about 10% of the measured edge of absorption."]}, "run_times": {"this_property": ["r²SCAN DFPT Γ-point phonons, permittivity and Born charges with their ground state (14 atoms, 45 k-points, further k-points of its own for the field's response): 21 s on 16 vCPUs (AMD EPYC)."]}}